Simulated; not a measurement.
{"formula": "Li5TaO5", "space_group": "C2/m", "property": "point defect", "of": {"defect": "interstitial Li"}, "method": {"name": "DD-RSH-CAM supercell at one k-point, with the atoms held where r²SCAN left them after a search in PBEsol, and corrected for its size", "program": "VASP 6.6.1, with our DFT code for the band gap and the permittivities, and pydefect 0.10.1 for the correction", "known_error": "This sort of defect wasn't checked systematically, but donors' levels deeper than 0.1 eV were 0.4 eV from measured ones on average, and anion vacancies' 0.2 eV."}, "notes": ["Charges from +1 to −1 were calculated, in a supercell of 88 atoms whose images lie 9.7 Å apart. There, at one mean-value k-point, away from Γ, VASP relaxed six defect structures with PBEsol, and then, with r²SCAN, the best at each charge that the defect held. A relaxation stops, often at its first step in the second functional, once it is predicted to gain under 4 meV more in the first or 8 meV in the second, and that gain is counted. One that runs out of steps may have up to 50 meV left. The size correction (after Kumagai and Oba) uses a static permittivity of 12 to 33 by axis.", "Only its likeliest places were calculated, so a lower one may have been missed. Only the nearest neighbours are listed, so longer bonds may be left out.", "The remaining notes are on the crystal's structure and ground state.", "In a wide-gap oxide of Ti, V, Nb, Ta, Mo or W, the gap in r²SCAN is typically 0 to 15% below the measured edge of absorption, by our tests."], "caution": "Some of these results are doubtful; see the notes after them.", "values": {"host_band_gap_eV": 7.3, "stable_charges": [1, 0], "further_charges_may_be_stable": true, "transition_levels": [{"charges": "+1/0", "above_valence_band_eV": 6.32, "below_conduction_band_eV": 0.98}]}, "structure": {"cell": {"a": 9.709, "b": 3.993, "c": 5.794, "beta": 108.64}, "sites": [["Li", "2a", 0, 0, 0], ["Li", "4i", 0.2856, 0, 0.1535], ["Li", "4i", 0.3081, 0, 0.6393], ["Ta", "2c", 0, 0, 0.5], ["O", "2d", 0, 0.5, 0.5], ["O", "4i", 0.1459, 0, 0.3265], ["O", "4i", 0.1569, 0, 0.8177]], "relaxed_in": "r²SCAN", "starting_structure": "a calculated one from the Materials Project"}, "ground_state": {"method": "r²SCAN", "program": "our DFT code", "energy_above_hull_meV_per_atom": 4, "magnetic_order": "none"}, "notes_on_the_results": {"notes": ["VASP then ran DD-RSH-CAM on two of the defect's structures and on the perfect cell, with the atoms held. Those are the states that were stable in r²SCAN or might become so, and the hybrid hasn't tested any other charge. The valence-band top is the perfect cell's highest level, moved by r²SCAN's step from its k-point to the true top, and the gap of 7.3 eV is DD-RSH-CAM's by our DFT code. These values leave out spin–orbit coupling, which narrows the ground state's gap by 0.05 eV. DD-RSH-CAM's share of exact exchange falls from 100% at short range to 30% at long range, which is the inverse of the crystal's electronic permittivity, and is half way between at 0.4 Å. Where a band edge is made of d levels whose shell isn't full, DD-RSH-CAM's gap can be far too wide: by 1 to 3 eV in the monoxides from MnO to NiO (Liu et al., 2020, J. Phys.: Condens. Matter 32, 015502). In our tests it is 0.7 eV too wide in TiO₂, whose shell is empty, and in LiCoO₂, whose cobalt has no moment, it is 6.5 eV where HSE06 gives 4.2.", "As the Fermi level rises through the gap, the defect's charge goes from +1 to 0. (+1/0) lies 6.32 eV above the valence-band top and 0.98 eV below the conduction-band bottom. No negative state was found to be stable in the gap (but no starting structure put a second electron into the first one's distortion).", "Counting from the valence-band top, the study from r²SCAN's energies, in HSE06's gap of 5.4 eV, has (+1/0) at 4.62 eV. That puts (+1/0) 0.75 eV below HSE06's conduction-band bottom. That study's energy at a charge of 0 isn't plain r²SCAN's, whose self-interaction tends to spread a carrier. The trapped electron's energy is taken from its orbital, as calculated in the same structure without that carrier.", "At a charge of +1, it has 3 O at 1.84 to 1.90 Å and 4 Li at 2.07 to 2.23 Å. At a charge of 0, with one unpaired electron and 61% of the atoms' spin on one Ta, it has 3 O at 1.83 to 1.91 Å and 4 Li at 2.04 to 2.23 Å.", "At a charge of 0, DD-RSH-CAM leaves a force of 0.9 eV/Å, net of any in the perfect cell, on an atom, so that state might gain up to some tenths of an eV by relaxing. With self-interaction taken out, the study in r²SCAN traps an electron 0.75 eV from the conduction-band bottom, at a charge of 0. Methods can differ by half an eV or more on such a carrier, even on one structure.", "The remaining notes are on the crystal's structure and ground state.", "Learned potentials relaxed some other structures of this formula and put them higher, and DFT didn't calculate them, so one may still be lower."]}, "run_times": {"this_property": ["Our DFT code, r²SCAN DFPT permittivity and Born charges with their ground state (11 atoms, 100 k-points, further k-points of its own for the field's response): 9 s on 16 vCPUs (AMD EPYC).", "Our DFT code, RPA@r²SCAN dielectric matrix at one q-point with its ground state (11 atoms, 6 k-points, 955 empty bands, 150 eV screening cutoff): 10 s on 16 vCPUs (AMD EPYC).", "Our DFT code, DD-RSH-CAM single point (11 atoms, 50 k-points): 19 s on 16 vCPUs (AMD EPYC).", "Our DFT code, DD-RSH-CAM's screened stand-in single point with band energies (11 atoms, 50 k-points, bands at 5 k-points): 40 s on 16 vCPUs (AMD EPYC).", "Our DFT code, r²SCAN single point (11 atoms, 100 k-points): 6 s on 4 vCPUs (AMD EPYC).", "Our DFT code, HSE06 single point with band energies (11 atoms, 50 k-points, bands at 5 k-points): 25 s on 16 vCPUs (AMD EPYC).", "Our DFT code, r²SCAN single point with band energies (11 atoms, 240 k-points, bands at 4 k-points): 8 s on 4 vCPUs (AMD EPYC).", "Our DFT code, r²SCAN DFPT Γ-point phonons, permittivity and Born charges with their ground state (11 atoms, 100 k-points, further k-points of its own for the field's response): 19 s on 16 vCPUs (AMD EPYC).", "pydefect, finite-size charge corrections, 14 runs: 2 to 5 s each on 4 vCPUs (AMD EPYC), summing to 46 s.", "Its runs, timed or not, include those on the perfect crystal, and the semilocal search for the defect's structures."]}}